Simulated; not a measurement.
{"material": "amorphous HfSiO₄", "defect": "Sr in place of Hf", "method": "These results are calculated by density functional theory, in the hybrid HSE06 unless a key names another functional. The film is modelled by 6 periodic cells, with no surface, which were chosen from 8 for a low energy, a wide gap and few dangling bonds. First the learned potential PET-MAD-S 1.6 quenched them from the melt at about 70 K/ps, with springs to keep hot anions from pairing. r²SCAN then aged each by keeping whichever of over 100 local disturbances lowered it, and r²SCAN+rVV10 relaxed it to zero stress. Plain r²SCAN then relaxed its atoms once more. Each site is a random Hf atom of a cell. The film only relaxes about the defect, and isn't melted or annealed with it, so an impurity that was there during growth may be bonded otherwise. Our plane-wave PAW DFT code relaxed each charge at fixed volume and spin, first in r²SCAN (500 eV) from distorted starts and from the neighbouring charges' structures, and then in HSE06 (450 eV) from the best of those, at Γ. Spin–orbit coupling and zero-point motion are left out. Charged cells have Kumagai and Oba's correction, and vertical levels that of Gake et al., both in our own code, with the film's dielectric constants from perturbation theory in r²SCAN, at Γ in one to three of its cells.", "known_error": "In our tests, mostly on vacancies, H and main-group guests in oxides and nitrides, a site's thermodynamic level in HSE06 moved by 0.05 eV in VASP at the same structures (root mean square), by 0.2 in a cell four times as large, and by 0.2 with 60% more starts, which moved a mean of six sites by 0.1. Most hardly moved, and a few by 1 eV or more. Those starts moved HSE06's vertical levels by 0.4 eV, and formation energies in both HSE06 and r²SCAN by 0.2, apart from two sites in Si₃N₄. Where we compared them, HSE06's gaps of such cells lay from about 1.5 eV under measured ones (SiO₂ and AlN) to about 1 over (Nb₂O₅), so whether a level near an edge is in a real film's gap isn't settled.", "check_against_measurements": "In HSE06, eleven vertical levels in amorphous oxides were 0.9 eV from measured absorption, photoemission and detrapping energies (root mean square), which misses our bar of 0.6, though an absorption also has the attraction that these leave out. The error in a change was 1.2 eV, against 2.1 for predicting none. HSE06's thermodynamic levels in two silicate glasses failed against redox potentials in melts: under 80% of pairs were in order, and changes were worse than predicting none. A melt compensates each charge and these cells don't, and the errors follow the defect's charge, by about 1 eV for each unit.", "definitions": "A level is the Fermi level at which two relaxed charges are equal in energy, whatever barrier lies between them. A vertical level keeps the atoms of its first charge, and has no attraction between electron and hole. Each method's edges are its own highest filled and lowest empty levels of the same cell with nothing added. They can be tail states, and they and the film's own traps can lie on the miscoordinated atoms that a fast quench leaves. U is the level at which a charge gains an electron less that at which it loses one. It is given only at sites where every carrier is on or beside the defect, and the spin on the Sr changes in both steps with no bond between anions made or broken, so its mean needn't be the difference of the mean levels. A carrier counts as spread if under about half of it lies in a sphere of 15 atoms' volume. So small a cell can't hold a shallow, hydrogen-like state. A state with no unpaired electron is spin-restricted. Each method has its own state of each charge, which is the lowest that it found, except that one with a spread carrier has to be 0.7 eV lower to count, and one with a carrier trapped elsewhere 0.5 eV. Charges that weren't tried can be lower, as the film itself can trap further carriers. A bond is any contact within 0.45 Å of the covalent radii's sum that no third atom bridges at over 80°. Formation energies have the Fermi level at the method's own valence edge, and exchange atoms with fcc Sr and hcp Hf. They leave out what the glass itself gained, where undoing the defect shows a gain. If the Sr held all the change, its formal valence would be the charge plus 4. An atom's spin or share is that in its Voronoi cell.", "charges_tried": ["0", "−1", "−2"], "site": "2 of 6", "place_angstrom": [1.45, 8.65, 7.02], "bonds_of_the_Hf_that_was_there_in_r2scan": "O at 1.95, O at 2.04, O at 2.08, O at 2.09, O at 2.12, O at 2.25 Å", "the_host_cells_atoms_by_number_of_bonds_in_r2scan": {"Hf": {"5": 3, "6": 8, "7": 5, "8": 2}, "O": {"2": 35, "3": 32, "4": 5}, "Si": {"4": 18}}, "structure_before_relaxing_made_from_the_r2scan_host": {"lattice_angstrom": [[11.216, -0.168, -0.146], [-0.168, 11.274, -0.493], [-0.139, -0.49, 11.715]], "positions_angstrom": {"Hf1": [1.93, 1.25, 8.39], "Hf2": [2.91, 9.06, 1.54], "Hf3": [10.09, 8.39, 4.92], "Hf4": [0.16, 4.84, 1.02], "Hf5": [9.53, 5.81, 10.0], "Hf6": [2.87, 10.13, 9.76], "Hf7": [6.29, 4.38, 2.33], "Hf8": [3.73, 6.86, 9.02], "Hf9": [10.75, 9.46, 1.72], "Hf10": [5.75, 0.67, 1.84], "Hf11": [9.83, 2.53, 3.53], "Hf12": [9.43, 9.12, 8.58], "Hf13": [6.83, 5.53, 8.17], "Hf14": [1.08, 7.36, 10.75], "Hf15": [6.08, 7.21, 0.32], "Hf16": [0.97, 0.13, 5.03], "Hf17": [6.47, 8.53, 9.3], "O18": [9.74, 5.62, 2.14], "O19": [7.27, 0.01, 6.18], "O20": [1.06, 9.47, 5.3], "O21": [1.35, 10.7, 2.19], "O22": [5.61, 6.73, 10.04], "O23": [9.31, 8.12, 2.23], "O24": [11.22, 6.27, -0.28], "O25": [7.49, 9.39, 7.6], "O26": [4.58, 8.04, 1.12], "O27": [2.6, 1.83, 1.89], "O28": [9.45, 2.21, 8.17], "O29": [4.78, 4.81, 3.42], "O30": [7.71, 4.03, 3.76], "O31": [6.89, 4.81, 6.34], "O32": [3.09, 2.79, 7.92], "O33": [0.94, 1.02, 6.74], "O34": [7.64, 3.45, 0.33], "O35": [2.51, 5.75, 4.5], "O36": [10.19, -0.3, 8.95], "O37": [7.93, 9.89, 9.94], "O38": [8.47, 1.25, 4.09], "O39": [7.17, 4.47, 9.86], "O40": [9.7, 3.88, 11.03], "O41": [3.83, 0.64, 9.33], "O42": [7.16, 6.43, 2.04], "O43": [5.62, 9.14, 5.75], "O44": [0.48, 1.97, 9.48], "O45": [6.55, 2.37, 5.43], "O46": [9.89, 2.95, 1.48], "O47": [4.76, 4.96, 8.35], "O48": [11.25, 4.01, 7.08], "O49": [0.69, 6.78, 6.68], "O50": [2.0, 0.77, -0.49], "O51": [8.05, 7.11, 8.97], "O52": [5.71, 2.35, 10.27], "O53": [11.26, 1.35, 3.76], "O54": [1.95, -0.84, 8.53], "O55": [7.51, 0.28, 1.08], "O56": [3.42, 7.96, 6.87], "O57": [9.55, 10.2, 0.39], "O58": [0.28, 7.05, 3.86], "O59": [8.51, 6.8, -0.02], "O60": [8.97, 4.82, 8.13], "O61": [2.76, 0.8, 4.42], "O62": [4.92, 6.66, 5.15], "O63": [4.0, 4.26, 5.93], "O64": [10.4, 7.92, 9.88], "O65": [4.52, 8.95, 9.31], "O66": [2.79, 6.28, 10.58], "O67": [2.41, 8.95, 11.32], "O68": [0.91, 8.43, 1.08], "O69": [9.02, 3.35, 5.86], "O70": [3.8, 10.9, 1.83], "O71": [0.2, 5.91, 9.16], "O72": [5.77, 7.29, 7.58], "O73": [6.1, 0.27, 3.76], "O74": [1.98, 8.13, 9.0], "O75": [10.45, 9.96, 3.64], "O76": [1.57, 5.7, 2.08], "O77": [9.32, 1.36, 10.7], "O78": [4.89, 0.57, -0.14], "O79": [2.42, 5.34, 7.86], "O80": [9.3, 6.49, 4.73], "O81": [10.82, 4.25, 3.93], "O82": [3.54, 2.85, -0.38], "O83": [6.97, 9.04, -0.13], "O84": [8.25, 8.99, 5.14], "O85": [5.72, 2.57, 1.97], "O86": [-0.79, 8.85, 7.06], "O87": [5.74, 5.06, 0.31], "O88": [2.63, 7.98, 3.17], "O89": [1.11, 3.29, 0.37], "Si90": [7.08, 0.92, 4.85], "Si91": [2.23, 2.15, 0.32], "Si92": [10.29, 5.73, 3.76], "Si93": [9.19, 3.06, 0.0], "Si94": [7.47, 3.69, 5.36], "Si95": [4.91, 7.8, 6.26], "Si96": [8.21, -0.95, 0.35], "Si97": [8.7, 6.79, 1.59], "Si98": [3.6, 4.21, 7.48], "Si99": [6.42, 3.61, 10.97], "Si100": [4.05, 5.35, 4.75], "Si101": [7.13, 9.71, 6.02], "Si102": [10.17, 1.27, 9.29], "Si103": [1.81, 6.64, 3.36], "Si104": [4.61, 1.87, -1.09], "Si105": [2.7, 0.56, 2.85], "Si106": [0.77, 5.55, 7.69], "Si107": [9.69, 3.58, 7.34], "Sr108": [1.45, 8.65, 7.02]}}, "gap_in_hse06_ev": 6.01, "gap_in_r2scan_ev": 4.84, "levels": [{"charges": "0/−1", "above_valence_edge_in_hse06_ev": 2.28, "below_conduction_edge_in_hse06_ev": 3.73, "above_valence_edge_in_r2scan_ev": 1.34, "notes_on_hse06": ["Here a carrier lies mainly on the film's atoms beyond the defect's first neighbours at charge −1, in a trap that the film has anyway or that the defect made."]}, {"charges": "−1/−2", "above_valence_edge_in_hse06_ev": 2.14, "below_conduction_edge_in_hse06_ev": 3.87, "above_valence_edge_in_r2scan_ev": 1.43, "notes_on_hse06": ["Here a carrier lies mainly on the film's atoms beyond the defect's first neighbours at charge −1, in a trap that the film has anyway or that the defect made."]}, {"charges": "0/−2", "above_valence_edge_in_hse06_ev": 2.21, "below_conduction_edge_in_hse06_ev": 3.8, "above_valence_edge_in_r2scan_ev": 1.39}], "vertical_levels": [{"from_charge": "−2", "to_charge": "−1", "above_valence_edge_in_hse06_ev": 0.61, "below_conduction_edge_in_hse06_ev": 5.4}], "states_in_hse06": [{"charge": "0", "unpaired_electrons": 0, "carriers": "on or beside the defect", "lowest_of_the_charges_tried_at_fermi_levels": "below 2.21 eV", "formation_energy_in_r2scan_ev": 4.76, "bonds_of_the_added_Sr": "O at 2.36, O at 2.38, O at 2.42, O at 2.51, O at 2.71, O at 3.02 Å", "new_bonds_between_anions": ["O20–O75 at 1.49 Å"], "other_minima": [{"uncorrected_energy_over_this_in_hse06_ev": 1.15, "unpaired_electrons": 2, "carriers": "some trapped elsewhere in the film"}], "unpaired_electrons_tried_in_either_method": [0, 2], "starts": {"HSE06": 3, "r²SCAN": 23}, "largest_force_ev_per_angstrom": 0.025, "relaxed_positions_of_atoms_that_moved_over_0.15_angstrom": {"Hf2": [3.06, 8.94, 1.45], "Hf3": [9.47, 8.32, 4.7], "Hf11": [9.68, 2.89, 3.54], "Hf12": [9.39, 9.06, 8.41], "Hf15": [6.23, 7.14, 0.31], "Hf16": [0.83, 0.53, 4.84], "O18": [9.76, 5.44, 2.01], "O20": [0.05, 9.63, 4.15], "O21": [1.08, 11.02, 2.1], "O23": [9.42, 8.01, 2.48], "O26": [4.68, 7.88, 1.18], "O27": [2.78, 1.86, 1.82], "O28": [9.27, 2.04, 8.33], "O31": [6.79, 4.74, 6.43], "O33": [0.99, 0.88, 6.7], "O35": [2.61, 5.93, 4.5], "O39": [7.2, 4.57, 10.0], "O43": [5.3, 9.26, 5.99], "O48": [11.15, 3.64, 7.36], "O49": [0.3, 6.17, 6.56], "O53": [11.23, 1.82, 3.84], "O56": [3.47, 7.52, 6.97], "O57": [9.49, 9.99, 0.47], "O58": [0.35, 7.09, 4.25], "O59": [8.52, 6.92, 0.1], "O62": [5.07, 6.73, 5.08], "O64": [10.38, 7.9, 9.73], "O69": [8.9, 3.25, 6.02], "O75": [10.12, 10.36, 3.71], "O76": [1.52, 5.91, 2.13], "O77": [9.45, 1.26, 10.83], "O79": [2.29, 5.2, 7.89], "O80": [9.28, 6.4, 5.05], "O81": [10.83, 4.33, 4.34], "O84": [7.66, 8.85, 4.96], "O86": [-1.11, 8.86, 6.71], "O88": [2.46, 8.22, 3.22], "Si92": [10.76, 5.76, 4.97], "Si97": [8.81, 6.67, 1.71], "Si101": [6.86, 9.75, 6.03], "Si103": [1.76, 6.79, 3.44], "Si106": [0.66, 5.22, 7.82], "Si107": [9.55, 3.4, 7.52], "Sr108": [1.39, 8.65, 6.68]}}, {"charge": "−1", "unpaired_electrons": 1, "carriers": "some trapped elsewhere in the film", "formation_energy_in_r2scan_ev": 6.11, "correction_included_in_hse06_ev": 0.26, "bonds_of_the_added_Sr": "O at 2.38, O at 2.40, O at 2.50, O at 2.51, O at 2.68, O at 2.73 Å", "atoms_with_most_spin": [{"atom": "O75", "spin": 0.59, "from_the_added_atom_angstrom": 4.4, "bonds": "Hf at 2.16, Hf at 2.23, Hf at 2.26 Å"}, {"atom": "O20", "spin": 0.43, "from_the_added_atom_angstrom": 2.7, "bonds": "Hf at 2.16, Hf at 2.20, Hf at 2.42, Sr at 2.68 Å"}], "unpaired_electrons_tried_in_either_method": [1], "starts": {"HSE06": 3, "r²SCAN": 15}, "largest_force_ev_per_angstrom": 0.038, "relaxed_positions_of_atoms_that_moved_over_0.15_angstrom": {"Hf2": [3.05, 8.95, 1.46], "Hf3": [9.56, 8.5, 4.66], "Hf11": [9.69, 2.84, 3.54], "Hf12": [9.39, 9.05, 8.42], "Hf15": [6.23, 7.14, 0.3], "Hf16": [0.71, 0.38, 4.83], "O18": [9.78, 5.42, 1.98], "O20": [0.31, 9.51, 4.28], "O21": [1.11, 10.98, 2.06], "O23": [9.43, 7.98, 2.46], "O26": [4.69, 7.92, 1.14], "O27": [2.77, 1.86, 1.89], "O28": [9.29, 2.05, 8.35], "O33": [0.9, 0.86, 6.68], "O38": [8.43, 1.4, 4.11], "O43": [5.33, 9.26, 5.96], "O48": [11.16, 3.66, 7.35], "O49": [0.29, 6.18, 6.5], "O53": [11.21, 1.75, 3.79], "O56": [3.47, 7.55, 6.94], "O57": [9.52, 9.97, 0.47], "O58": [0.42, 6.97, 4.12], "O62": [5.07, 6.72, 5.08], "O69": [8.88, 3.25, 6.05], "O75": [9.92, 10.42, 3.53], "O77": [9.44, 1.26, 10.83], "O79": [2.29, 5.21, 7.84], "O80": [9.34, 6.54, 4.96], "O81": [10.76, 4.31, 4.37], "O84": [7.72, 8.97, 4.96], "O85": [5.87, 2.55, 2.01], "O86": [-1.11, 8.88, 6.74], "Si92": [10.75, 5.79, 4.9], "Si97": [8.83, 6.66, 1.69], "Si101": [6.87, 9.79, 6.04], "Si106": [0.66, 5.25, 7.77], "Si107": [9.55, 3.41, 7.53], "Sr108": [1.39, 8.69, 6.6]}}, {"charge": "−2", "unpaired_electrons": 0, "lowest_of_the_charges_tried_at_fermi_levels": "above 2.21 eV", "formation_energy_in_r2scan_ev": 7.54, "correction_included_in_hse06_ev": 0.73, "bonds_of_the_added_Sr": "O at 2.27, O at 2.37, O at 2.38, O at 2.43, O at 2.52, O at 2.68 Å", "unpaired_electrons_tried_in_either_method": [0], "starts": {"HSE06": 2, "r²SCAN": 9}, "largest_force_ev_per_angstrom": 0.02, "relaxed_positions_of_atoms_that_moved_over_0.15_angstrom": {"Hf3": [9.82, 8.59, 4.62], "Hf11": [9.79, 2.71, 3.54], "Hf12": [9.4, 9.0, 8.43], "Hf16": [0.76, 0.22, 4.91], "O18": [9.77, 5.43, 1.92], "O19": [7.13, 0.09, 6.23], "O20": [0.51, 9.58, 4.97], "O23": [9.49, 8.0, 2.31], "O28": [9.29, 2.04, 8.33], "O38": [8.48, 1.36, 4.19], "O43": [5.46, 9.17, 5.84], "O48": [11.19, 3.61, 7.37], "O49": [0.28, 6.09, 6.4], "O53": [11.26, 1.56, 3.68], "O56": [3.54, 7.56, 6.94], "O57": [9.54, 10.09, 0.25], "O58": [0.44, 6.99, 4.04], "O62": [5.09, 6.66, 5.07], "O69": [8.94, 3.27, 6.03], "O72": [5.93, 7.27, 7.55], "O75": [10.12, 10.28, 3.29], "O77": [9.38, 1.25, 10.81], "O79": [2.31, 5.22, 7.76], "O80": [9.38, 6.59, 4.82], "O81": [10.79, 4.29, 4.25], "O84": [7.96, 9.13, 4.92], "O86": [-1.15, 8.72, 6.83], "Si92": [10.74, 5.78, 4.79], "Si97": [8.85, 6.68, 1.62], "Si101": [6.98, 9.77, 5.99], "Si102": [10.17, 1.12, 9.37], "Si106": [0.68, 5.22, 7.7], "Si107": [9.59, 3.4, 7.52], "Sr108": [1.36, 8.51, 6.78]}}]}